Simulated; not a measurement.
{"formula": "CaAl2O4", "space_group": "P6_3", "property": "orbital make-up of the electronic states", "method": {"name": "r²SCAN, with Löwdin's projections of the states", "program": "our DFT code", "known_error": "In our tests on 61 crystals, our DFT code and VASP agreed within 0.05 eV on a centre and 1 point on a share nine times in ten, but another choice of orbitals often changes a share by 10 to 60% of itself, and typically moves a centre by 0.1 eV, or by 0.3 for an early metal's d and 0.7 for a metal's p."}, "notes": ["Our DFT code projects the states on free atoms' orbitals, made orthogonal by Löwdin's method, and our own script averages over energy, so counts and shares are approximate.", "A shell's centre is the mean energy of the middle 80% of its filled states, over all its element's atoms, and its marks are the means around their 10% and 90% points. Its count includes its share of the bonds, so a formally empty shell has one too.", "What a shell has below the lowest energy that is counted, as in the 2s bands of N, O and F, is left out, so its count can be short.", "Energies are from the valence-band top, and states are counted down to −12 eV. A shell may have gaps between its marks, so its centre is a mean and needn't be a level. Weight in a distant band can pull a mark far out, and the centre too.", "The shares of the highest filled and the lowest empty state are means over any states that are degenerate with them. Those within 0.3 eV can differ, since a flatter band nearby can outweigh that state.", "The empty d shell of Ca is projected on for the shares, and not for the counts.", "The d shell of Ca is wide enough to take in part of the neighbours' states, so its weight in the filled states can be too high.", "The remaining notes are on the crystal's structure and ground state.", "A real form can lie above another if it is made at high pressure or temperature. DFT can also misrank two forms, as r²SCAN puts rutile above anatase, and hcp Co above bcc.", "The gap in r²SCAN is typically 20 to 30% too narrow, by our tests."], "caution": "Some of these results are doubtful; see the notes after them.", "structure": {"cell": {"a": 8.743, "c": 8.096}, "sites": [["Ca", "2a", 0, 0, 0], ["Ca", "2b", "1/3", "2/3", 0.0032], ["Ca", "2b", "1/3", "2/3", 0.5707], ["Al", "6c", 0.0207, 0.3393, 0.7051], ["Al", "6c", 0.0278, 0.3419, 0.3118], ["O", "6c", 0.0985, 0.5531, 0.7871], ["O", "6c", 0.111, 0.2244, 0.8034], ["O", "6c", 0.1214, 0.3836, 0.5093], ["O", "6c", 0.2081, 0.7908, 0.177]], "relaxed_in": "r²SCAN", "starting_structure": "a calculated one from the Materials Project"}, "values": {"filled_shells": {"Al 3p": {"electrons_per_atom": 0.7, "centre_eV": -2.9, "lower_mark_eV": -4.2, "upper_mark_eV": -1.4}, "O 2p": {"electrons_per_atom": 5.3, "centre_eV": -1.87, "lower_mark_eV": -4.1, "upper_mark_eV": -0.4}}, "shares_within_0.3_eV_of_the_valence_band_top_percent": {"O 2p": 96, "Ca 3d": 2, "Al 3p": 1, "the rest": 2}, "shares_within_0.3_eV_of_the_conduction_band_bottom_percent": {"Al 3p": 4, "O 2p": 3, "Ca 3d": 3, "the rest": 90}, "shares_of_the_highest_filled_state_percent": {"O 2p": 97, "Ca 3d": 1, "the rest": 1}, "shares_of_the_lowest_empty_state_percent": {"Al 3p": 2, "Ca 3d": 2, "O 2p": 1, "the rest": 95}}, "ground_state": {"method": "r²SCAN", "program": "our DFT code", "energy_above_hull_meV_per_atom": 20, "magnetic_order": "none"}, "notes_on_the_results": {"notes": ["The rest of the states lies in shells that aren't named, such as most elements' outer s, or in no orbital, as between the atoms. At the conduction-band bottom it is so large that the named shells are a poor description. Most metals' empty p shells aren't projected on, so their neighbours' counts and shares take in part of that weight.", "The remaining notes are on the crystal's structure and ground state.", "The crystal lies 20 meV per atom above another structure of this formula, one from the Materials Project in space group P2_1/m."]}, "run_times": {"this_property": ["Our DFT code, r²SCAN single point with density of states, 2 runs (42 atoms, 48 k-points, 448-point k-mesh for the density of states): 1.8 to 2.1 min each on 16 vCPUs (Intel Xeon).", "Of these, the runs added for the analysis of the shells used 29 vCPU-minutes.", "Of these, the runs added for the analysis of the band edges used 34 vCPU-minutes."]}}